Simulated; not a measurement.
{"formula": "Sc3Ni3Ga", "space_group": "Cmcm", "property": "Bader charges", "method": {"name": "r²SCAN, with Bader's analysis of the density", "program": "our DFT code", "known_error": "In our tests on over 100 crystals, our DFT code's and VASP's mean charges of an element differed by 0.01 e in the median, and by about 0.3 e at most, in perchlorates, where our DFT code's match a calculation with all the electrons."}, "notes": ["Sites are numbered by element in the order of the structure's list, and are given only where an element's atoms differ by 0.05 e or more.", "A Bader charge is not an oxidation state: in a salt it's usually smaller, and in an alloy it also counts how the atoms share the space.", "Our own script averages the atoms' charges, and gives any maximum of the density on a bond between two like atoms of a non-metal or metalloid to those atoms.", "Electrons between the atoms, as in an electride, count as an atom's unless the density has a maximum there."], "values": {"mean_charges_e": {"Sc": 1.48, "Ni": -1.3, "Ga": -0.53}, "charges_of_unlike_sites_e": {"Ni1": -1.61, "Ni2": -1.15}, "mean_basin_volumes_Å3": {"Sc": 11.6, "Ni": 19.5, "Ga": 18.7}}, "structure": {"cell": {"a": 4.064, "b": 9.109, "c": 12.118}, "sites": [["Sc", "4c", 0, 0.017, 0.25], ["Sc", "8f", 0, 0.2979, 0.1054], ["Ni", "4c", 0, 0.7318, 0.25], ["Ni", "8f", 0, 0.4128, 0.5912], ["Ga", "4a", 0, 0, 0]], "relaxed_in": "r²SCAN", "starting_structure": "a calculated one from the Alexandria database"}, "ground_state": {"method": "r²SCAN", "program": "our DFT code", "energy_above_hull_meV_per_atom": 34, "magnetic_order": "none"}, "run_times": {"this_property": ["Our DFT code, r²SCAN single point with Bader charges (14 atoms, 384 k-points): 28 s on 16 vCPUs (AMD EPYC)."]}}